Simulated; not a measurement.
{"formula": "C8H10N8O2", "space_group": "P2_1/c", "property": "band gap", "method": {"name": "HSE06, without phonons or spin–orbit coupling, but for the values that name the coupling", "program": "dft", "known_error": ""}, "structure": {"cell": {"a": 3.598, "b": 12.285, "c": 11.476, "beta": 91.44}, "sites": [["C", "4e", 0.0597, 0.0947, 0.0639], ["C", "4e", 0.1029, 0.5999, 0.5478], ["C", "4e", 0.1615, 0.5043, 0.6117], ["C", "4e", 0.2122, 0.7049, 0.5952], ["H", "4e", 0.1057, 0.1682, 0.114], ["H", "4e", 0.0972, 0.1387, 0.5825], ["H", "4e", 0.247, 0.0273, 0.6317], ["H", "4e", 0.2836, 0.5064, 0.6988], ["H", "4e", 0.4782, 0.1692, 0.7413], ["O", "4e", 0.2069, 0.1037, 0.6522], ["N", "4e", 0.1447, 0.6984, 0.0467], ["N", "4e", 0.2949, 0.6243, 0.1196], ["N", "4e", 0.3997, 0.7225, 0.6962], ["N", "4e", 0.4499, 0.6706, 0.2096]], "relaxed_in": "r²SCAN+rVV10", "starting_structure": "a measured one from the Crystallography Open Database"}, "values": {"band_gap_eV": 3.87, "gap_type": "direct", "valence_top_at": "Γ", "conduction_bottom_at": "Γ", "least_direct_gap_eV": 3.87, "band_gap_with_spin_orbit_eV": 3.87}, "ground_state": {"method": "r²SCAN+rVV10", "program": "dft", "energy_above_hull_meV_per_atom": 240, "band_gap_eV": 3.18, "magnetic_order": "none"}, "notes_on_the_results": {"notes": ["Spin–orbit coupling doesn't change the gap in r²SCAN on this structure, and so is taken not to change HSE06's.", "The remaining notes are on the crystal's structure and ground state.", "Its volume ends 5% smaller than in the measured structure from which it began. The calculation leaves out thermal and zero-point expansion."]}, "run_times": {"this_property": ["HSE06 single point with band energies (56 atoms, 12 k-points, bands at 7 k-points): 24 s on 16 vCPUs (AMD EPYC).", "r²SCAN single point, 2 runs (56 atoms): 7 s (24 k-points) and 16 s (90 k-points) on 16 vCPUs (AMD EPYC).", "r²SCAN single point with band energies, 2 runs (56 atoms, 24 k-points): 8 s (bands at 15 k-points) and 20 s (bands at 74 k-points) on 16 vCPUs.", "r²SCAN+SOC single point with band energies (56 atoms, 24 k-points, with a search for the band edges over many further k-points): 38 s on 16 vCPUs (AMD EPYC).", "Together these used 30 vCPU-minutes.", "Of these, the runs added for a study of the band edges with spin–orbit coupling (methods run: r²SCAN, r²SCAN+SOC) used 24 vCPU-minutes.", "A calculation may also rest on runs that weren't added for it."]}}